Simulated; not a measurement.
{"formula": "MgScInTe3", "space_group": "Cmcm", "property": "orbital make-up of the electronic states", "method": {"name": "r²SCAN+rVV10, with Löwdin's projections of the states", "program": "our DFT code", "known_error": "In our tests on 61 crystals, our DFT code and VASP agreed within 0.05 eV on a centre and 1 point on a share nine times in ten, but another choice of orbitals often changes a share by 10 to 60% of itself, and typically moves a centre by 0.1 eV, or by 0.3 for an early metal's d and 0.7 for a metal's p."}, "notes": ["Our DFT code projects the states on free atoms' orbitals, made orthogonal by Löwdin's method, and our own script averages over energy, so counts and shares are approximate.", "A shell's centre is the mean energy of the middle 80% of its filled states, over all its element's atoms, and its marks are the means around their 10% and 90% points. Its count includes its share of the bonds, so a formally empty shell has one too.", "Energies are from the valence-band top, and states are counted down to −17 eV. A shell may have gaps between its marks, so its centre is a mean and needn't be a level. Weight in a distant band can pull a mark far out, and the centre too.", "The shares of the highest filled and the lowest empty state are means over any states that are degenerate with them. Those within 0.3 eV can differ, since a flatter band nearby can outweigh that state.", "The rest of the states lies in shells that aren't named, such as most elements' outer s, or in no orbital, as between the atoms. Most metals' empty p shells aren't projected on, so their neighbours' counts and shares take in part of that weight.", "The d shell of Sc is wide enough to take in part of the neighbours' states, so its weight in the filled states can be too high.", "These states are calculated without spin–orbit coupling, which would split In 5p and Te 5p.", "The remaining notes are on the crystal's structure and ground state.", "Without spin–orbit coupling, a narrow gap in r²SCAN+rVV10 of a compound of Sb, Te, Hg or Tl can be too wide as well as too narrow."], "values": {"filled_shells": {"Sc 3d": {"electrons_per_atom": 1.7, "centre_eV": -2.26, "lower_mark_eV": null, "upper_mark_eV": -1.1}, "In 5s": {"electrons_per_atom": 1.9, "centre_eV": -3.57, "lower_mark_eV": -5.4, "upper_mark_eV": -0.8}, "In 5p": {"electrons_per_atom": 1.1, "centre_eV": null, "lower_mark_eV": null, "upper_mark_eV": -1.6}, "Te 5s": {"electrons_per_atom": 1.8, "centre_eV": -10.9, "lower_mark_eV": -11.6, "upper_mark_eV": -8.9}, "Te 5p": {"electrons_per_atom": 4.8, "centre_eV": -2.41, "lower_mark_eV": -4.4, "upper_mark_eV": -1.0}}, "shares_within_0.3_eV_of_the_valence_band_top_percent": {"Te 5p": 67, "In 5s": 23, "Sc 3d": 5, "Te 5s": 1, "In 5p": 1, "the rest": 3}, "shares_within_0.3_eV_of_the_conduction_band_bottom_percent": {"Sc 3d": 70, "In 5p": 16, "Te 5p": 5, "Te 5s": 1, "the rest": 8}, "shares_of_the_highest_filled_state_percent": {"Te 5p": 76, "In 5s": 19, "Te 5s": 1, "Sc 3d": 1, "the rest": 2}, "shares_of_the_lowest_empty_state_percent": {"Sc 3d": 57, "In 5p": 28, "Te 5p": 5, "the rest": 10}}, "structure": {"cell": {"a": 4.305, "b": 14.837, "c": 11.296}, "sites": [["Mg", "4c", 0, 0.4584, 0.25], ["Sc", "4a", 0, 0, 0], ["In", "4c", 0, 0.7505, 0.25], ["Te", "4c", 0, 0.0749, 0.25], ["Te", "8f", 0, 0.3652, 0.043]], "relaxed_in": "r²SCAN+rVV10", "starting_structure": "a calculated one from the Open Quantum Materials Database"}, "ground_state": {"method": "r²SCAN+rVV10", "program": "our DFT code", "energy_above_hull_meV_per_atom": 79, "magnetic_order": "none"}, "notes_on_the_results": {"notes": ["Part of In 5p lies far down, among the s bands, which pull its lower mark down to −11.1 eV, and can pull its centre too, which comes out at −4.30 eV, so neither is given as a value.", "Part of Sc 3d lies far down, among the s bands, which pull its lower mark down to −6.7 eV, so that isn't given as a value."]}, "run_times": {"this_property": ["Our DFT code, r²SCAN+rVV10 single point with density of states (12 atoms, 108 k-points, 980-point k-mesh for the density of states): 43 s on 16 vCPUs (AMD EPYC)."]}}